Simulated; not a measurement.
{"formula": "Cs2Cd2Te2Se", "space_group": "C2/m", "property": "spin–orbit splittings at the band edges", "method": {"name": "r²SCAN with spin–orbit coupling", "program": "dft", "known_error": "In our tests on 11 semiconductors with no atom heavier than tellurium, r²SCAN's split-off energies were typically 5% under the measured ones (in Carrier and Wei, arXiv:cond-mat/0403409), while its gaps are usually too narrow, and its spin splittings have had only one test against measurement (Sakano et al., arXiv:1205.3005)."}, "notes": ["The bands, and so the gap, were made self-consistent with spin–orbit coupling, with no atom moved.", "The crystal has an inversion, which with time reversal keeps every level twofold, so no band's spins are split.", "Coordinates of k are in the reciprocal axes of the conventional cell.", "The remaining notes are on the crystal's structure and ground state.", "The gap in r²SCAN+rVV10 is typically 20 to 30% too narrow, by our tests.", "With spin–orbit coupling a gap in r²SCAN+rVV10 is usually too narrow, so it needn't be nearer the real one than the gap without."], "values": {"r²SCAN_gap_without_the_coupling_eV": 1.83, "r²SCAN_gap_with_the_coupling_eV": 1.71, "valence_top_at": "Γ", "conduction_bottom_at": "near k = (1.04, 0, −0.15)", "valence_spin_splitting_meV": 0, "valence_spin_splitting_coefficient_α_eV_Å": 0, "conduction_spin_splitting_meV": 0, "conduction_spin_splitting_coefficient_α_eV_Å": 0}, "structure": {"cell": {"a": 14.918, "b": 4.662, "c": 9.067, "beta": 121.89}, "sites": [["Cs", "4i", 0.4413, 0, 0.6735], ["Cd", "4i", 0.1927, 0, 0.0727], ["Te", "4i", 0.1877, 0, 0.7435], ["Se", "2a", 0, 0, 0]], "relaxed_in": "r²SCAN+rVV10", "starting_structure": "a calculated one from the Alexandria database"}, "ground_state": {"method": "r²SCAN+rVV10", "program": "dft", "energy_above_hull_meV_per_atom": 25, "magnetic_order": "none"}, "notes_on_the_results": {"notes": ["Without the coupling, the valence edge at Γ has three levels within 272 meV. With it, the second pair of levels there lies 173 meV lower than the first, and the third 653 meV lower. The closest fit to one threefold level has a split-off energy of 533 meV. That doesn't count as a value, since without the coupling another level lies 705 meV lower, and the coupling here may be strong enough to mingle the two.", "Without the coupling, the conduction edge isn't a threefold level that lies clear of the other bands, so it gets no split-off energy."]}, "run_times": {"this_property": ["r²SCAN single point, 2 runs (7 atoms): 10 s (45 k-points) and 20 s (144 k-points) on 4 vCPUs (Intel Xeon).", "r²SCAN single point with band energies, 2 runs (7 atoms, 45 k-points): 12 s (bands at 21 k-points) and 28 s (bands at 85 k-points) on 4 vCPUs (Intel Xeon).", "r²SCAN+SOC single point with band energies (7 atoms, 45 k-points, with a search for the band edges over many further k-points): 12 s on 16 vCPUs (Intel Xeon).", "Together these used 7.9 vCPU-minutes."]}}